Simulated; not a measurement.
{"formula": "PdSiSe3", "space_group": "C2/m", "property": "effective masses", "method": {"name": "r²SCAN+rVV10 without spin–orbit coupling or phonons, as the bare bands' conductivity masses, averaged over each edge's carriers at 300 K", "program": "The DFT code and BoltzTraP2 26.3.1", "known_error": "In our tests against HSE06 with spin–orbit coupling, r²SCAN's mean masses were 8% off for the electrons of 12 semiconductors and 13% off for the holes of nine, which were mostly too light."}, "notes": ["A carrier's mass is the harmonic mean over directions.", "The distance to the next band is the least at one k-point, among the states within 0.1 eV of the edge.", "Coordinates of k are in the reciprocal axes of the conventional cell.", "The remaining notes are on the crystal's structure and ground state.", "The gap in r²SCAN+rVV10 is typically 20 to 30% too narrow, by our tests."], "values": {"electron_mass_mₑ": 0.44, "electron_masses_by_direction_mₑ": {"along b": 0.32, "at 5° from the normal to the ab plane": 0.33, "at 5° from a": 1.5}, "electron_density_of_states_mass_mₑ": 0.78, "effective_density_of_conduction_states_at_300_K_per_cm3": 1.7e+19, "conduction_bottom_at": "near k = (0.04, 0.23, 0.48)", "distance_to_the_next_conduction_band_eV": 0.28, "hole_mass_mₑ": 1.3, "hole_masses_by_direction_mₑ": {"at 9° from the normal to the ab plane": 0.94, "at 9° from a": 1.5, "along b": 2.0}, "hole_density_of_states_mass_mₑ": 1.9, "effective_density_of_valence_states_at_300_K_per_cm3": 6.5e+19, "valence_top_at": "near k = (0.16, 0, 0.44)", "distance_to_the_next_valence_band_eV": 0.09}, "structure": {"cell": {"a": 14.609, "b": 3.579, "c": 9.484, "beta": 105.62}, "sites": [["Pd", "4i", 0.1099, 0, 0.4716], ["Si", "4i", 0.4145, 0, 0.1965], ["Se", "4i", 0.1286, 0, 0.9604], ["Se", "4i", 0.3211, 0, 0.3549], ["Se", "4i", 0.4241, 0, 0.7116]], "relaxed_in": "r²SCAN+rVV10", "starting_structure": "a calculated one, made by putting other elements into a structure from the Materials Project or the Crystallography Open Database and relaxing it with the learned potential PET-OMat"}, "ground_state": {"method": "r²SCAN+rVV10", "program": "dft", "energy_above_hull_meV_per_atom": 0, "magnetic_order": "none"}, "run_times": {"this_property": ["r²SCAN+rVV10 single point with band energies, 5 runs (10 atoms, 60 k-points): from 8 s (bands at 249 k-points) to 13 s (bands at 320 k-points) on 16 vCPUs (AMD EPYC), summing to 56 s.", "r²SCAN+rVV10 single point with band energies (10 atoms, 60 k-points, bands at 2 k-points): 10 s on 4 vCPUs (AMD EPYC).", "BoltzTraP2, band interpolation and Boltzmann transport (10 atoms, 6 bands, 559 irreducible k-points): 7 s on 4 vCPUs (AMD EPYC).", "Together these used 16 vCPU-minutes."]}}